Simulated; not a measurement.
{"formula": "C16H14S4", "space_group": "P2_1/c", "property": "band gap", "method": {"name": "HSE06, without phonons or spin–orbit coupling, but for the values that name the coupling", "program": "dft", "known_error": ""}, "notes": ["HSE06's band edges were sought on its k-mesh, at points where the ground state's bands lie at or near their edges, and where its own levels pointed to a narrower gap. So a place that symmetry doesn't fix is usually taken from those bands, and is only rough.", "Coordinates of k are in the reciprocal axes of the conventional cell."], "structure": {"cell": {"a": 10.047, "b": 8.693, "c": 8.829, "beta": 106.9}, "sites": [["C", "4e", 0.0246, 0.0384, 0.0806], ["C", "4e", 0.199, 0.7235, 0.404], ["C", "4e", 0.2244, 0.0044, 0.4739], ["C", "4e", 0.2617, 0.624, 0.8989], ["C", "4e", 0.2808, 0.1476, 0.4613], ["C", "4e", 0.3569, 0.6046, 0.8117], ["C", "4e", 0.3741, 0.1657, 0.3729], ["C", "4e", 0.4116, 0.0392, 0.2977], ["H", "4e", 0.014, 0.0217, 0.832], ["H", "4e", 0.1378, 0.0447, 0.1219], ["H", "4e", 0.1536, 0.5085, 0.0451], ["H", "4e", 0.253, 0.2461, 0.5211], ["H", "4e", 0.384, 0.7036, 0.7523], ["H", "4e", 0.4183, 0.2219, 0.8641], ["H", "4e", 0.4838, 0.0526, 0.2279], ["S", "4e", 0.032, 0.7357, 0.4245], ["S", "4e", 0.277, 0.561, 0.3852]], "relaxed_in": "r²SCAN+rVV10", "starting_structure": "a measured one from the Crystallography Open Database"}, "values": {"band_gap_eV": 2.86, "gap_type": "indirect", "valence_top_at": "Γ", "conduction_bottom_at": "near k = (0, 0.39, 0)", "least_direct_gap_eV": 2.9, "least_direct_gap_at": "near k = (0, 0.33, 0)", "band_gap_with_spin_orbit_eV": 2.86}, "ground_state": {"method": "r²SCAN+rVV10", "program": "dft", "energy_above_hull_meV_per_atom": 160, "band_gap_eV": 2.02, "magnetic_order": "none"}, "notes_on_the_results": {"notes": ["At their nearest, the two edges' k-points lie 0.28 Å⁻¹ apart.", "Spin–orbit coupling doesn't change the gap in r²SCAN on this structure, and so is taken not to change HSE06's."]}, "run_times": {"this_property": ["HSE06 single point with band energies (68 atoms, 18 k-points, bands at 7 k-points): 43 s on 32 vCPUs (Intel Xeon).", "r²SCAN single point, 2 runs (68 atoms): 7 s (18 k-points) and 25 s (60 k-points) on 16 vCPUs.", "r²SCAN single point with band energies, 3 runs (68 atoms, 18 k-points): from 18 s (bands at 9 k-points) to 45 s (bands at 60 k-points) on 16 vCPUs (Intel Xeon), summing to 90 s.", "r²SCAN+SOC single point with band energies (68 atoms, 18 k-points, with a search for the band edges over many further k-points): 53 s on 16 vCPUs (Intel Xeon).", "Together these used 70 vCPU-minutes.", "Of these, the runs added for a study of the band edges with spin–orbit coupling (methods run: r²SCAN, r²SCAN+SOC) used 47 vCPU-minutes.", "A calculation may also rest on runs that weren't added for it."]}}